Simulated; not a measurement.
{"formula": "Mg3HgO4", "space_group": "Cmmm", "property": "point defect", "of": {"defect": "Cl on O's site", "site": ["O", "4i", 0, 0.2371, 0]}, "method": {"name": "r²SCAN supercell at one k-point, searched from several starting structures in PBEsol, corrected for its size, and set against HSE06's band edges", "program": "VASP 6.6.1, with our DFT code for the band edges and the permittivity, and pydefect 0.10.1 for the correction", "known_error": "Twenty donors' levels were 0.15 eV from measured ones on average, but the seven deeper than 0.1 eV were 0.4 off and the worst 1.4; formation energies were 0.5 eV off for Schottky and Frenkel pairs, nearly all in halides, and a like calculation of neutral oxygen vacancies was 0.8 eV off."}, "notes": ["Charges from +1 to −1 were calculated, in a supercell of 96 atoms whose images lie 10.8 Å apart. There, at one mean-value k-point, away from Γ, VASP relaxed eleven defect structures with PBEsol, and then, with r²SCAN, the best at each charge that the defect held. A relaxation stops, often at its first step in the second functional, once it is predicted to gain under 4 meV more in the first or 8 meV in the second, and that gain is counted. One that runs out of steps may have up to 50 meV left. The size correction (after Kumagai and Oba) uses a static permittivity of 18 to 22 by axis. Of two sites it is on the one that is lowest at a charge of +1, by 0.14 eV in PBEsol. Its other charges were started only there, and on another site its levels may differ.", "Only the nearest neighbours are listed, so longer bonds may be left out.", "The remaining notes are on the crystal's structure and ground state.", "The gap in r²SCAN is typically 20 to 30% too narrow, by our tests."], "caution": "Some of these results are doubtful; see the notes after them.", "values": {"host_band_gap_eV": 2.15, "stable_charges": [1, 0], "transition_levels": [{"charges": "+1/0", "above_valence_band_eV": 2.14, "below_conduction_band_eV": 0.01, "kind": "shallow donor"}], "formation_energy_with_fermi_level_at_valence_band_top_eV": {"+1": 1.7, "0": 3.84}, "formation_energy_with_fermi_level_in_mid_gap_eV": 2.77, "growth_for_these_energies": {"chemical_potentials_from_elements_at_0_K_eV": {"Cl": -1.52, "O": -0.81}, "in_equilibrium_with": ["the phases into which the crystal would decompose, in its place", "elemental Hg", "solid MgO from the Materials Project", "solid MgHgO₂ (structure by analogy)", "solid Hg₃OCl from the Materials Project"]}}, "structure": {"cell": {"a": 6.297, "b": 8.805, "c": 3.1}, "sites": [["Mg", "2a", 0, 0, 0], ["Mg", "4f", 0.25, 0.25, 0.5], ["Hg", "2b", 0.5, 0, 0], ["O", "4h", 0.2184, 0, 0.5], ["O", "4i", 0, 0.2371, 0]], "relaxed_in": "r²SCAN", "starting_structure": "a guess, made by putting other elements into a known structure and scaling its cell"}, "ground_state": {"method": "r²SCAN", "program": "our DFT code", "energy_above_hull_meV_per_atom": 171, "magnetic_order": "none"}, "notes_on_the_results": {"notes": ["Aligned by the mean electrostatic potential, HSE06's valence-band top lies 0.74 eV below r²SCAN's, and its conduction-band bottom 0.17 eV above r²SCAN's, whose gap is 1.23 eV with the supercell's settings. These values leave out spin–orbit coupling, which narrows the ground state's gap by 0.05 eV. Unless it is said below, a deep level stays put while those edges move, so its depth changes by that edge's shift.", "The level (+1/0) is shallow: no deeper state of its electron was found by a search that began in PBEsol, and a hydrogen-like model with a calculated band mass of 0.27 free-electron masses binds it by under 0.01 eV.", "At a charge of +1, it has 5 Mg at 2.35 to 2.45 Å and 1 Hg at 2.53 Å, where O had 5 Mg at 2.09 to 2.21 Å and 1 Hg at 2.31 Å.", "By these energies the crystal can't form from O₂ at 1000 K and 1 bar (−1.10 eV for O), so, of the growths that its competing phases allow, the one that needs the least of that gas is taken, whether or not it is the best. These energies put the crystal 171 meV per atom above its competing phases of other formulas, so it is taken as level with them, which narrows the chemical potentials' range or fixes them.", "At a charge of −1 the extra electrons spread widely from each of the search's usual starting structures that settled in PBEsol, whose conduction band lies too low. So four distorted starting structures were relaxed again at a k-point where that band lies 0.81 eV higher. None gave a settled structure with those electrons localised in the gap. A DX centre isn't ruled out.", "No growth is in equilibrium with so unstable a crystal. Its own atoms' chemical potentials are on average 0.17 eV higher than those that are used, and one element's may be many times that, which would shift the formation energies, but not the levels."]}, "run_times": {"this_property": ["Our DFT code, r²SCAN single point (8 atoms, 120 k-points): 4 s on 4 vCPUs (AMD EPYC).", "Our DFT code, HSE06 single point with band energies (8 atoms, 225 k-points, bands at 4 k-points): 50 s on 16 vCPUs (AMD EPYC).", "Our DFT code, r²SCAN single point with band energies (8 atoms, 250 k-points, bands at 4 k-points): 4 s on 4 vCPUs (AMD EPYC).", "Our DFT code, r²SCAN DFPT Γ-point phonons, permittivity and Born charges with their ground state (8 atoms, 180 k-points, further k-points of its own for the field's response): 21 s on 16 vCPUs (AMD EPYC).", "pydefect, finite-size charge corrections, 13 runs: 2 to 3 s each on 4 vCPUs (AMD EPYC), summing to 27 s.", "Its runs, timed or not, include those on the perfect crystal, and any on an element, but not those behind its hull of competing phases."]}}